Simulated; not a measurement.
{"formula": "Y3Ni2Cu4", "space_group": "C2/m", "property": "electric field gradients and quadrupole couplings", "method": {"name": "r²SCAN", "program": "our DFT code", "known_error": "In our tests on 74 crystals, 83 quadrupole couplings of various elements lay typically 10% from the measured ones, and within 25% four times in five, though small ones can be far off."}, "notes": ["The gradients are for atoms at rest. Vzz is the tensor's principal value of largest size. A coupling is the size of eQVzz/h, for the isotope's tabulated quadrupole moment Q (Stone, IAEA, INDC(NDS)-0833, 2021). A site's number counts its element's sites in the structure's order.", "The gradient at Ni is less sure than the known error says. In our repeats of gradients over 0.3 × 10²¹ V/m² that passed our other checks, our DFT code's and VASP's sizes differed by over a quarter at 17 of 48 sites of Ni and 12 of 44 of Ir, against 4% of all others."], "caution": "Some of these results are doubtful; see the notes after them.", "structure": {"cell": {"a": 10.256, "b": 4.093, "c": 8.007, "beta": 107.88}, "sites": [["Y", "2a", 0, 0, 0], ["Y", "4i", 0.3281, 0, 0.3403], ["Ni", "4i", 0.3939, 0, 0.7261], ["Cu", "4i", 0.0498, 0, 0.3833], ["Cu", "4i", 0.2796, 0, 0.9425]], "relaxed_in": "r²SCAN", "starting_structure": "a calculated one from the Alexandria database"}, "values": {"sites": {"Y1": {"Vzz_1e21_V_per_m2": -3.63, "asymmetry": 0.45}, "Y2": {"Vzz_1e21_V_per_m2": -3.66, "asymmetry": 0.09}, "Ni": {"Vzz_1e21_V_per_m2": 3.7, "asymmetry": 0.28, "isotope": "61Ni", "quadrupole_coupling_size_MHz": 14.5, "highest_NQR_line_MHz": 7.33}, "Cu1": {"Vzz_1e21_V_per_m2": 4.93, "asymmetry": 0.18, "Vzz_axis": "at 89° to its shortest bond (to Ni)", "isotope": "63Cu", "quadrupole_coupling_size_MHz": 26.2, "highest_NQR_line_MHz": 13.2}, "Cu2": {"Vzz_1e21_V_per_m2": 4.76, "asymmetry": 0.36, "Vzz_axis": "at 88° to its shortest bond (to Ni)", "isotope": "63Cu", "quadrupole_coupling_size_MHz": 25.3, "highest_NQR_line_MHz": 12.9}}}, "ground_state": {"method": "r²SCAN", "program": "our DFT code", "energy_above_hull_meV_per_atom": 26, "magnetic_order": "none"}, "notes_on_the_results": {"notes": ["By Löwdin's projections, Cu1's d orbitals hold 9.73 electrons, and dxy + dx²−y² − (dxz + dyz)/2 − dz² is −0.02, with z along the axis of Vzz; Cu2's d orbitals hold 9.74 electrons, and dxy + dx²−y² − (dxz + dyz)/2 − dz² is −0.02, with z along the axis of Vzz. These counts move charge from anions to cations, so they compare only between sites with like neighbours, and to about 0.03 electron. A positive imbalance makes Vzz more positive, but uneven p orbitals, which aren't counted, often outweigh it.", "At Y1, Y2 and Ni, a coarser mesh of k-points may change the gradient by up to a quarter, or by 0.04 × 10²¹ V/m² where it is small."]}, "run_times": {"this_property": ["Our DFT code, r²SCAN single point with electric field gradients, 2 runs (9 atoms): 35 s (1,280 k-points) and 53 s (2,800 k-points) on 16 vCPUs (AMD EPYC).", "Our DFT code, r²SCAN single point (9 atoms, 576 k-points): 23 s on 16 vCPUs (AMD EPYC).", "Together these used 30 vCPU-minutes."]}}